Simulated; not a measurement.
{"material": "amorphous SiO₂/largely crystalline HfO₂ with an oxide layer of 75% Sn and 25% Ce", "family": "dipole layers between amorphous silica and largely crystalline hafnia", "design": {"dopant": "Sn", "codopant": "Ce", "share": 25}, "added_cations_1e14_per_cm2": {"Ce": 1.81, "Sn": 5.44}, "method": "Learned potentials made this structure. NEP89 quenched the two films, and PET-MAD relaxed them, and then, with every mass set to 25 u, melted the middle of the stack at 5000 K, held it at 3200 K for 4.5 ps, cooled it to 1400 K in 9 ps and then to 100 K, and relaxed it. r²SCAN at 500 eV (PAW, Γ point, dipole correction) then relaxed it for up to 12 steps, towards 0.12 eV/Å. Atoms tagged 0 stayed where the potentials put them, and those tagged 2 moved as one body. The undoped stacks' and crystalline oxides' values were calculated beforehand in the DFT code, with the same PAW files. A threshold shift is the vacuum step of a blank, which is the same stack with a layer of HfO₂, less this stack's.", "check_against_measurements": "This method missed its check: for six elements, differences between mean shifts were 0.32 V off, where 0.25 was allowed and predicting no change gives 0.44. That supports a large change's direction, and not its size. The other quantities are unchecked. No measured shift was compared for Ce. No measured shift was compared for Sn.", "limits": "There is no silicon channel, gate metal or fixed charge, and the layer was put at the interface by hand. The potentials have no explicit long-range electrostatics. PET-MAD's energies favour large dipoles more than r²SCAN's do, so it probably exaggerates differences between layers. The slab's free faces can set its gap. The melt's height is fixed by an assumed volume for each oxide, which the added thickness mostly repeats.", "note": "This is one small glass. Its step scatters from glass to glass by 0.6 to 1.2 V, depending on the layer, so only the mean of many is a prediction. A state's shares are as the DFT code divides it among the atoms, and another division would give other shares.", "zero_of_the_shifts": "The blank only adds HfO₂ to HfO₂, which should shift nothing, yet its vacuum step lies 0.26 ± 0.05 V from that of the stack with no layer, for an unknown cause. So the zero of these shifts is unsure by about that much, and those from the blank were mostly more negative than the measured ones. This layer's mean shift is negative from the blank and positive from the stack with no layer, so the calculation doesn't show which way it moves a threshold.", "threshold_shift_of_all_cells_V": {"mean": -0.17, "standard_error": 0.061, "cells": 120, "mean_from_the_stack_with_no_layer": 0.108}, "r2SCAN": {"vacuum_step_hafnia_less_silica_eV": -2.269, "slab_gap_eV": 1.763, "highest_filled_state_shares": {"O": 0.94, "Si": 0.02, "Hf": 0.01, "Sn": 0.01, "Ce": 0.03}, "lowest_empty_state_shares": {"O": 0.04, "Si": 0.0, "Hf": 0.0, "Sn": 0.0, "Ce": 0.96}, "threshold_shift_V": 0.342, "largest_force_left_eV_per_angstrom": 0.094, "dopants": {"Ce": {"effective_coordination_number": 4.85, "oxygen_bond_angstrom": 2.248, "share_of_its_oxygens_on_Si": 0.4, "share_of_its_oxygens_on_Hf": 0.6}, "Sn": {"effective_coordination_number": 5.31, "oxygen_bond_angstrom": 2.05, "share_of_its_oxygens_on_Si": 0.2, "share_of_its_oxygens_on_Hf": 0.68}}, "Si_O_Si_bridges": 43, "oxygens_on_one_Si": 10, "O_O_bonds": 0}, "structure_from_the_learned_potentials": {"cell_angstrom": [10.5, 10.5, 29.0], "elements": "O O O O Si O O Si Si Si O O Si O O O O Si Si O O O O O Si Si O Si O O O O O Si Si Si O Si Si Si Si O O O O O O Si O O O O O O O O O O Si Si Si O O Si O O Si O O O Si O O O O O Hf O O Hf O O O O Hf O O O O O O O Hf O Hf O Hf O O Hf O O Hf Hf Hf Hf O Hf Hf O O Hf O O Hf O O O O O O Hf Hf O Hf O O O O O Hf Hf Hf O O Hf O Hf O O Hf O O O O O Sn Ce Sn Sn O O O O Sn O O O O O O Sn Sn O O O O Ce", "tags": "101101000001100010010001011001010111111110001101100101011110111010010001211112222122122111112211122211121112211212122121211121121212222212211222111111111111111111111111", "positions_angstrom": [[1.76, 6.035, 10.546], [8.428, 9.501, 7.254], [1.272, 2.593, 9.417], [2.055, 1.358, 11.666], [6.46, 1.243, 5.777], [7.476, 3.338, 14.81], [7.334, 5.438, 5.494], [0.918, 10.482, 6.291], [5.293, 10.36, 8.022], [8.407, 6.592, 5.953], [3.147, 2.494, 5.86], [9.637, 4.52, 15.282], [7.605, 8.63, 11.182], [2.041, 4.934, 5.831], [6.105, 4.55, 7.744], [6.341, 0.931, 7.37], [5.222, 0.141, 9.619], [0.314, 2.493, 8.104], [7.405, 8.448, 7.949], [1.932, 9.83, 9.951], [0.814, 1.424, 7.014], [8.409, 8.034, 5.122], [5.873, 8.886, 7.561], [5.15, 4.861, 10.209], [0.693, 5.272, 6.698], [5.063, 9.765, 12.761], [5.273, 0.808, 13.26], [3.574, 0.929, 5.906], [9.287, 2.164, 8.497], [5.226, 2.558, 8.966], [3.861, 0.274, 7.381], [3.612, 9.712, 12.007], [2.281, 0.068, 5.393], [0.622, 9.409, 9.085], [1.386, 5.466, 12.052], [9.138, 5.984, 11.762], [5.721, 2.431, 11.361], [0.555, 6.39, 9.496], [9.078, 1.226, 9.815], [8.204, 4.776, 14.44], [2.179, 10.231, 11.509], [7.872, 6.982, 7.445], [10.147, 10.115, 5.343], [5.003, 0.852, 5.107], [8.734, 9.6, 11.732], [0.149, 7.944, 9.533], [0.218, 3.897, 7.363], [5.945, 1.567, 10.006], [1.112, 9.355, 18.115], [9.927, 5.966, 5.927], [1.153, 6.205, 7.926], [6.172, 9.119, 11.773], [7.592, 0.254, 5.117], [0.986, 9.696, 12.472], [3.555, 4.084, 7.871], [7.49, 1.15, 9.97], [3.301, 3.418, 10.913], [9.798, 9.851, 15.586], [1.817, 2.787, 10.943], [6.264, 4.364, 6.112], [4.788, 3.793, 11.421], [9.904, 10.397, 9.401], [9.708, 5.656, 10.202], [4.898, 4.13, 8.785], [9.734, 1.742, 11.204], [6.743, 2.852, 5.663], [3.355, 4.049, 6.245], [1.005, 3.876, 11.841], [0.94, 9.397, 7.495], [4.732, 4.597, 5.557], [8.635, 9.6, 5.644], [7.507, 8.555, 9.555], [4.517, 9.448, 22.077], [4.312, 5.716, 18.139], [9.638, 7.521, 16.679], [4.016, 9.656, 17.97], [7.722, 4.172, 18.759], [7.286, 0.702, 23.837], [1.988, 9.446, 21.871], [0.746, 2.448, 23.459], [7.286, 7.704, 23.849], [1.435, 1.5, 16.875], [7.286, 4.197, 23.843], [4.843, 4.202, 23.886], [2.556, 0.648, 18.341], [4.843, 7.696, 23.888], [4.522, 2.45, 22.072], [8.41, 0.971, 13.864], [1.081, 3.882, 19.55], [3.641, 0.694, 20.194], [9.017, 0.706, 20.272], [9.858, 7.654, 20.22], [5.991, 2.449, 23.466], [9.765, 9.448, 22.08], [2.259, 1.337, 15.125], [7.37, 5.974, 15.141], [5.008, 2.5, 19.774], [4.844, 0.701, 23.888], [7.237, 5.957, 21.888], [5.99, 9.448, 23.469], [4.865, 4.649, 15.628], [3.778, 7.652, 20.302], [7.687, 0.911, 18.605], [0.741, 5.949, 23.462], [10.362, 2.414, 19.982], [10.272, 9.52, 19.654], [0.996, 0.815, 19.658], [3.403, 7.699, 22.357], [5.986, 5.95, 23.469], [9.103, 2.451, 18.337], [1.401, 6.208, 18.521], [8.65, 7.7, 22.37], [3.093, 3.052, 14.571], [7.236, 9.45, 21.884], [5.281, 6.115, 19.842], [4.52, 5.951, 22.069], [10.098, 4.202, 23.89], [8.709, 9.555, 18.424], [2.039, 7.702, 23.835], [4.221, 0.836, 15.759], [9.766, 5.952, 22.076], [0.038, 5.787, 19.876], [4.896, 9.299, 19.817], [3.541, 2.541, 18.353], [3.406, 4.2, 22.354], [1.388, 6.832, 15.559], [8.013, 7.127, 11.67], [1.993, 2.451, 21.871], [6.497, 2.605, 18.278], [2.039, 4.196, 23.828], [3.057, 5.387, 15.047], [3.408, 0.699, 22.354], [8.654, 4.201, 22.369], [10.099, 0.7, 23.888], [9.769, 2.452, 22.076], [0.745, 9.446, 23.461], [6.811, 5.785, 18.113], [8.656, 0.7, 22.366], [2.039, 0.697, 23.825], [3.718, 4.257, 20.256], [5.818, 6.225, 16.409], [1.99, 5.955, 21.875], [10.097, 7.697, 23.893], [7.242, 2.455, 21.882], [1.884, 4.506, 16.566], [5.002, 4.234, 12.935], [9.9, 0.381, 12.644], [9.185, 1.815, 15.462], [0.826, 8.663, 16.197], [0.128, 5.671, 16.628], [2.513, 5.647, 13.181], [8.45, 4.901, 12.821], [5.07, 8.868, 14.091], [6.333, 8.35, 16.519], [8.204, 8.996, 16.523], [6.21, 7.889, 19.621], [2.361, 9.667, 15.459], [7.598, 0.51, 16.628], [9.072, 4.193, 20.342], [4.061, 7.122, 15.805], [0.474, 1.44, 14.149], [2.708, 4.527, 18.459], [4.384, 9.236, 15.887], [9.473, 5.259, 18.203], [6.087, 0.565, 19.727], [0.052, 6.288, 12.533], [6.21, 4.245, 20.128], [5.28, 2.589, 14.379]]}, "structure_after_r2SCAN": {"cell_angstrom": [10.5, 10.5, 29.0], "elements": "O O O O Si O O Si Si Si O O Si O O O O Si Si O O O O O Si Si O Si O O O O O Si Si Si O Si Si Si Si O O O O O O Si O O O O O O O O O O Si Si Si O O Si O O Si O O O Si O O O O O Hf O O Hf O O O O Hf O O O O O O O Hf O Hf O Hf O O Hf O O Hf Hf Hf Hf O Hf Hf O O Hf O O Hf O O O O O O Hf Hf O Hf O O O O O Hf Hf Hf O O Hf O Hf O O Hf O O O O O Sn Ce Sn Sn O O O O Sn O O O O O O Sn Sn O O O O Ce", "tags": "101101000001100010010001011001010111111110001101100101011110111010010001211112222122122111112211122211121112211212122121211121121212222212211222111111111111111111111111", "positions_angstrom": [[1.676, 5.936, 10.488], [8.428, 9.501, 7.254], [1.273, 2.477, 9.403], [2.072, 1.209, 11.636], [6.46, 1.243, 5.777], [7.506, 2.977, 14.622], [7.334, 5.438, 5.494], [0.918, 10.482, 6.291], [5.293, 10.36, 8.022], [8.407, 6.592, 5.953], [3.147, 2.494, 5.86], [9.711, 4.087, 14.936], [7.534, 8.281, 11.102], [2.041, 4.934, 5.831], [6.105, 4.55, 7.744], [6.341, 0.931, 7.37], [5.228, 0.151, 9.635], [0.314, 2.493, 8.104], [7.405, 8.448, 7.949], [1.883, 9.756, 9.86], [0.814, 1.424, 7.014], [8.409, 8.034, 5.122], [5.873, 8.886, 7.561], [5.052, 4.866, 10.229], [0.693, 5.272, 6.698], [5.066, 9.379, 12.493], [5.592, 0.362, 12.879], [3.574, 0.929, 5.906], [9.287, 2.164, 8.497], [5.25, 2.579, 9.049], [3.861, 0.274, 7.381], [3.546, 9.539, 11.936], [2.281, 0.068, 5.393], [0.537, 9.341, 9.05], [1.254, 5.304, 11.937], [9.052, 5.672, 11.562], [5.58, 2.459, 11.484], [0.501, 6.33, 9.438], [9.048, 1.198, 9.791], [8.256, 4.371, 14.168], [2.141, 10.086, 11.412], [7.872, 6.982, 7.445], [10.147, 10.115, 5.343], [5.003, 0.852, 5.107], [8.566, 9.158, 11.94], [0.067, 7.877, 9.524], [0.218, 3.897, 7.363], [5.906, 1.575, 10.107], [1.077, 8.82, 17.727], [9.927, 5.966, 5.927], [1.153, 6.205, 7.926], [5.991, 8.601, 11.439], [7.592, 0.254, 5.117], [0.961, 9.478, 12.341], [3.555, 4.084, 7.871], [7.468, 1.224, 10.078], [3.204, 3.366, 10.919], [9.795, 9.348, 15.109], [1.764, 2.647, 10.935], [6.264, 4.364, 6.112], [4.634, 3.853, 11.459], [9.799, 10.305, 9.412], [9.68, 5.468, 10.02], [4.898, 4.13, 8.785], [9.748, 1.539, 11.216], [6.743, 2.852, 5.663], [3.355, 4.049, 6.245], [0.864, 3.711, 11.769], [0.94, 9.397, 7.495], [4.732, 4.597, 5.557], [8.635, 9.6, 5.644], [7.629, 8.518, 9.516], [4.446, 8.855, 21.693], [4.283, 5.188, 17.82], [9.643, 7.032, 16.303], [3.994, 9.103, 17.598], [7.684, 3.609, 18.384], [7.214, 0.109, 23.452], [1.916, 8.853, 21.486], [0.674, 1.855, 23.075], [7.214, 7.111, 23.464], [1.471, 1.022, 16.547], [7.214, 3.604, 23.459], [4.771, 3.609, 23.501], [2.496, 0.059, 17.999], [4.771, 7.103, 23.504], [4.45, 1.857, 21.688], [8.353, 0.736, 13.712], [1.047, 3.285, 19.142], [3.577, 0.098, 19.827], [8.961, 0.124, 19.892], [9.814, 7.07, 19.83], [5.919, 1.856, 23.081], [9.693, 8.855, 21.696], [2.297, 0.877, 14.791], [7.451, 5.591, 14.86], [4.984, 1.92, 19.401], [4.772, 0.108, 23.504], [7.165, 5.364, 21.503], [5.918, 8.855, 23.084], [5.019, 4.037, 15.484], [3.718, 7.077, 19.931], [7.64, 0.328, 18.238], [0.669, 5.356, 23.077], [10.324, 1.836, 19.606], [10.221, 8.937, 19.257], [0.941, 0.231, 19.309], [3.331, 7.106, 21.972], [5.914, 5.356, 23.084], [9.079, 1.862, 17.942], [1.376, 5.634, 18.17], [8.578, 7.107, 21.986], [3.194, 2.558, 14.225], [7.164, 8.857, 21.499], [5.246, 5.542, 19.509], [4.448, 5.358, 21.684], [10.026, 3.609, 23.506], [8.692, 8.995, 18.013], [1.968, 7.109, 23.45], [4.281, 0.346, 15.314], [9.694, 5.359, 21.691], [-0.013, 5.202, 19.49], [4.845, 8.716, 19.461], [3.534, 1.959, 17.993], [3.334, 3.607, 21.969], [1.472, 6.379, 15.286], [7.858, 6.731, 11.456], [1.921, 1.858, 21.486], [6.478, 2.032, 17.912], [1.968, 3.603, 23.444], [3.266, 4.817, 14.63], [3.336, 0.106, 21.97], [8.582, 3.608, 21.984], [10.027, 0.107, 23.504], [9.697, 1.859, 21.692], [0.673, 8.853, 23.076], [6.811, 5.263, 17.844], [8.584, 0.107, 21.981], [1.967, 0.104, 23.44], [3.673, 3.674, 19.885], [5.877, 5.715, 16.115], [1.918, 5.362, 21.491], [10.025, 7.104, 23.508], [7.17, 1.862, 21.498], [1.956, 3.992, 16.164], [4.764, 4.279, 12.995], [9.806, 0.043, 12.522], [9.24, 1.481, 15.298], [0.813, 8.18, 15.776], [0.215, 5.207, 16.291], [2.421, 5.452, 12.989], [8.417, 4.49, 12.54], [5.095, 8.442, 13.788], [6.346, 7.877, 16.207], [8.221, 8.5, 16.077], [6.163, 7.324, 19.291], [2.391, 9.219, 15.169], [7.601, -0.009, 16.267], [9.033, 3.606, 19.958], [4.163, 6.57, 15.43], [0.443, 1.108, 13.984], [2.704, 3.947, 18.064], [4.403, 8.715, 15.568], [9.464, 4.682, 17.794], [6.032, -0.014, 19.355], [-0.108, 6.089, 12.409], [6.175, 3.649, 19.762], [5.4, 2.102, 14.078]]}, "run_times": ["melt and quench of 2 cells with the learned potential PET-MAD, 64 runs (168 atoms): 2,030 to 7,468 s each on 4 vCPUs (AMD EPYC, Intel Xeon).", "r²SCAN relaxation, 128 runs (168 atoms): 374 to 7,427 s each on 16 vCPUs (AMD EPYC, Intel Xeon).", "HSE06 single point, 3 runs (168 atoms): 549 to 1,929 s each on 16 vCPUs (AMD EPYC, Intel Xeon)."]}